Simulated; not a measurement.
{"formula": "La2Al2Si", "space_group": "Cmcm", "property": "magnetic ground state among collinear orders", "method": {"name": "r²SCAN", "program": "dft", "known_error": "On metals with no moment on V to Ni or in an f shell in our tests, it told rightly whether a magnet has a net moment or is an antiferromagnet in 4 of 7, gave moments to 7 of 18 that have no magnetic order, and made weak magnets' moments several times too large. Its competing phases and elements may have used one too. Put on one zero, their energies agreed within 0.13 meV per atom in nine of ten, but about one magnetic run in fifty ended in another state."}, "notes": ["The moments are spins alone, and a site's is that within a sphere whose radius is about 0.4 of its atom's shortest bond.", "A label such as La2 counts that element's sites, in the structure's order.", "The polarisation is averaged over about 0.1 eV.", "r²SCAN can give a metal moments that are too large, or that the real one lacks, and can choose the wrong order."], "caution": "Some of these results are doubtful; see the notes after them.", "values": {"magnetic_order": "ferromagnetic", "kind_of_order_is_decided_in_this_method": false, "net_moment_μB_per_formula_unit": 0.55, "magnetisation_T": 0.05, "site_moments_μB": {"La2": 0.19}, "spin_polarisation_at_fermi_level_percent": 15, "list_of_orders": [{"order": "parallel spins", "energy_meV_per_magnetic_atom": 0}, {"order": "spins opposed in all of the La2–La2 pairs at 11.34 Å", "energy_meV_per_magnetic_atom": 3.6}, {"order": "spins opposed in all of the La2–La2 pairs at 11.34 Å (0.2 μB on only half of the La)", "energy_meV_per_magnetic_atom": 6.7}, {"order": "no moments", "energy_meV_per_magnetic_atom": 45}]}, "structure": {"cell": {"a": 4.138, "b": 27.021, "c": 4.576}, "sites": [["La", "4c", 0, 0.0754, 0.25], ["La", "4c", 0, 0.7055, 0.25], ["Al", "4c", 0, 0.3805, 0.25], ["Al", "4c", 0, 0.4764, 0.25], ["Si", "4c", 0, 0.8276, 0.25]], "relaxed_in": "r²SCAN", "starting_structure": "a calculated one, made by putting other elements into a structure from the Materials Project or the Crystallography Open Database and relaxing it with the learned potential PET-OMat"}, "ground_state": {"method": "r²SCAN", "program": "dft", "energy_above_hull_meV_per_atom": 3}, "notes_on_the_results": {"notes": ["By their coarse meshes of k-points, the list's energies can be several meV off.", "The magnetic order is undecided, since the lowest states are too close to rank with confidence. One of them has opposed spins and no net moment, and the values are for another.", "This is the lowest state found from ten collinear starts. The list's distances and energies, per magnetic atom, are from rougher runs with fewer k-points, on the structure relaxed from parallel spins. With the full k-points, and relaxed only where that promised a gain, the best other state lies 2.4 meV per magnetic atom higher. The atoms that count as magnetic here are half of the La."]}}